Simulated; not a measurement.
{"formula": "EuAl2Ge2", "space_group": "P-3m1", "property": "surface energy and work function", "of": {"face": "(1 0 -1 0)", "terminations": ["Eu, with AlGe at 1.22 Å beneath it as cut", "AlGe, with AlGe at 1.22 Å beneath it as cut"]}, "method": {"name": "r²SCAN on a slab", "program": "dft", "known_error": "In our r²SCAN tests on four faces of Fe and Ni, work functions were 0.25 to 1.0 eV too low, and Fe's mean surface energy matched measurement; other magnets' are untested."}, "notes": ["The slab was started in the crystal's magnetic order, and no other was tried at the face.", "The surface stress is rough: in our test on one face of a metal, it went from 0.8 to 1.9 N/m with the mesh and the thickness.", "The moments are sizes, for each element's outermost atoms, however deep those lie. Each is within a sphere whose radius is about 0.4 of its atom's shortest bond, so a change in that bond at the face changes the value by that alone.", "The cut breaks 9.9 Eu–Al (3.61 Å), 9.9 Eu–Ge (3.10 Å) and 6.6 Al–Ge (2.55 Å) bonds per nm², besides 3.3 Al–Al (3.06 Å) contacts, for the two new faces together.", "The slab's two sides differ, so its energy and stress are their means, and any pair of numbers is in the order of the terminations.", "The slab is bare and stoichiometric. A learned potential (PET-OMat) chose its cut and starting positions, from which r²SCAN relaxed it, with its middle held. A reconstruction may have been missed, and no other thickness was tried.", "The remaining notes are on the crystal's structure and ground state.", "r²SCAN puts Eu's filled 4f levels too high, which narrows the gap of a compound of divalent Eu or closes it, and its volume can be 5% too small.", "r²SCAN can choose the wrong magnetic order in a metal."], "caution": "The crystal's structure or ground state is in some doubt; see the notes after the results.", "values": {"mean_surface_energy_J_per_m2": 1.07, "work_function_eV": [2.39, 5.05], "mean_tensile_surface_stress_averaged_over_directions_N_per_m": 0.6, "outer_atoms_move_out_from_slab_middle_A": [{"Eu": -0.1}, {"Al": -0.37, "Ge": 0.14}], "moment_within_spheres_of_topmost_atoms_μB": [{"Eu": 6.92}, {"Eu": 6.71}], "their_moment_within_spheres_in_the_crystal_μB": [{"Eu": 6.79}, {"Eu": 6.79}]}, "structure": {"cell": {"a": 4.217, "c": 7.186}, "sites": [["Eu", "1a", 0, 0, 0], ["Al", "2d", "1/3", "2/3", 0.3709], ["Ge", "2d", "1/3", "2/3", 0.7339]], "relaxed_in": "r²SCAN", "starting_structure": "a measured one from the Crystallography Open Database", "slab": {"atoms": 15, "thickness_A": 11.0, "surface_cell": {"a": 4.22, "b": 7.19, "gamma": 90.0}}}, "ground_state": {"method": "r²SCAN", "program": "dft", "energy_above_hull_meV_per_atom": 0, "magnetic_order": "ferromagnetic", "kind_of_order_is_decided_in_this_method": false}, "notes_on_the_results": {"notes": ["Another cut of this face gives 1.0 J/m².", "The remaining notes are on the crystal's structure and ground state.", "The magnetic order is undecided, since the lowest states are too close to rank with confidence."]}, "run_times": {"this_property": ["The learned potential PET-OMat, first guess at the structure, which DFT may not use (5 atoms): 10 s on 4 vCPUs (AMD EPYC).", "The learned potential PET-OMat, screening and relaxations of candidate slabs, 3 runs (at most 96 atoms): from 18 s (1 face) to 3.2 min (12 faces) on 16 vCPUs, summing to 4.3 min.", "r²SCAN relaxation in a fixed cell, 5 runs (spin-polarised, cell with vacuum, 5 steps): from 15 s (10 atoms, 81 k-points) to 2.4 min (30 atoms, 30 k-points) on 16 vCPUs (AMD EPYC), summing to 5.7 min.", "r²SCAN single point, 10 runs (spin-polarised): from 9 s (5 atoms, 1,690 k-points) to 85 s (30 atoms, 56 k-points, cell with vacuum) on 16 vCPUs (AMD EPYC), summing to 7.4 min.", "Together these used 4.6 vCPU-hours.", "These runs were for 5 cuts of its faces together."]}}